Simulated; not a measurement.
{"formula": "CuInO2", "space_group": "R-3m", "property": "the optical frequencies, with the atoms that move in each", "method": {"name": "lattice dynamics at Γ, starting from the crystal as relaxed in SCAN", "program": "VASP 6.6.1", "run_in": "SCAN", "as_run": ["VASP calculated the vibrations at Γ from displacements in SCAN, for the relaxed crystal."], "in_general": "The harmonic frequencies at the zone centre of the primitive cell are calculated in the ground state's own method and magnetic order, for a metal or an insulator. They leave out the longitudinal shift, anharmonicity and the rest of the zone, so they can't show that a crystal is stable. Against 15 or more crystals' measurements, r²SCAN's and HSE06's highest frequency was typically 2 or 3% off, more if soft. Our DFT code gives the force constants, or VASP the forces on displaced atoms, from which our own scripts take them. The scripts impose the crystal's symmetry and the acoustic sum rule, and find the modes."}, "notes": ["VASP calculated the vibrations at Γ from displacements in SCAN, for the relaxed crystal."], "structure": {"cell": {"a": 3.303, "c": 17.259}, "sites": [["Cu", "3a", 0, 0, 0], ["In", "3b", 0, 0, 0.5], ["O", "6c", 0, 0, 0.1056]], "relaxed_in": "SCAN", "starting_structure": "a measured one from the Crystallography Open Database"}, "values": {"lowest_optical_vibration_at_Γ_in_cm⁻¹": 129, "highest_vibration_at_Γ_without_the_longitudinal_shift_in_cm⁻¹": 676}, "notes_on_the_results": {"notes": ["Optical vibrations at Γ in cm⁻¹, each with the element that has the largest share of its kinetic energy: 129 (×2, 68% Cu), 273 (48% Cu), 350 (×2, 100% O), 383 (×2, 83% O), 624 (77% O), 676 (100% O). In a polar crystal these are the transverse frequencies.", "Each element's frequency in cm⁻¹, if one of its atoms moved in every primitive cell, all in step, with the other atoms held, as a root mean square over sites and directions: Cu 223, In 175 and O 457. That leaves out the forces between an atom and its own copies, the nearest 3.3 Å away, so an atom that moved alone could be far faster. The root mean square of all the frequencies at Γ, with the three acoustic ones as zero, is 353 cm⁻¹."]}, "run_times": {"this_calculation": ["VASP, SCAN forces in one displaced cell for Γ phonons, 6 runs (4 atoms, 500 k-points): 1.8 to 2.3 min each on 16 vCPUs (AMD EPYC), summing to 12 min."]}}